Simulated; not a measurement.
{"formula": "Li10Zn4O9", "space_group": "P4_2/nmc", "property": "orbital make-up of the electronic states", "method": {"name": "r²SCAN, with Löwdin's projections of the states", "program": "our DFT code", "known_error": "In our tests on 61 crystals, our DFT code and VASP agreed within 0.05 eV on a centre and 1 point on a share nine times in ten, but another choice of orbitals often changes a share by 10 to 60% of itself, and typically moves a centre by 0.1 eV, or by 0.3 for an early metal's d and 0.7 for a metal's p."}, "notes": ["Our DFT code projects the states on free atoms' orbitals, made orthogonal by Löwdin's method, and our own script averages over energy, so counts and shares are approximate.", "A shell's centre is the mean energy of the middle 80% of its filled states, over all its element's atoms, and its marks are the means around their 10% and 90% points. Its count includes its share of the bonds, so a formally empty shell has one too.", "What a shell has below the lowest energy that is counted, as in the 2s bands of N, O and F, is left out, so its count can be short.", "In our tests against measurement (in arXiv:1505.05245 and arXiv:2007.11150), r²SCAN put the d states of Zn and Cd 1.6 to 3.2 eV too high.", "Energies are from the valence-band top, and states are counted down to −12 eV, or −17 for Zn 3d. A shell may have gaps between its marks, so its centre is a mean and needn't be a level. Weight in a distant band can pull a mark far out, and the centre too.", "The shares of the highest filled and the lowest empty state are means over any states that are degenerate with them. Those within 0.3 eV can differ, since a flatter band nearby can outweigh that state.", "The remaining notes are on the crystal's structure and ground state.", "The gap in r²SCAN is typically 20 to 30% too narrow, by our tests."], "caution": "Some of these results are doubtful; see the notes after them.", "values": {"filled_shells": {"Zn 3d": {"electrons_per_atom": 9.9, "centre_eV": -4.45, "lower_mark_eV": -5.2, "upper_mark_eV": -2.0}, "O 2p": {"electrons_per_atom": 5.4, "centre_eV": -1.93, "lower_mark_eV": -4.7, "upper_mark_eV": -0.5}}, "shares_within_0.3_eV_of_the_valence_band_top_percent": {"O 2p": 83, "Zn 3d": 15, "the rest": 2}, "shares_within_0.3_eV_of_the_conduction_band_bottom_percent": {"O 2p": 17, "the rest": 82}, "shares_of_the_highest_filled_state_percent": {"O 2p": 83, "Zn 3d": 15, "the rest": 2}, "shares_of_the_lowest_empty_state_percent": {"O 2p": 14, "the rest": 86}}, "structure": {"origin_choice": 2, "cell": {"a": 9.666, "c": 4.624}, "sites": [["Li", "4d", 0.25, 0.25, 0.0794], ["Li", "16h", 0.0627, 0.1059, 0.5389], ["Zn", "8g", 0.25, 0.5883, 0.5184], ["O", "2a", 0.75, 0.25, 0.75], ["O", "8f", 0.5765, 0.4235, 0.25], ["O", "8g", 0.25, 0.0924, 0.3191]], "relaxed_in": "r²SCAN", "starting_structure": "a calculated one from the Materials Project"}, "ground_state": {"method": "r²SCAN", "program": "our DFT code", "energy_above_hull_meV_per_atom": 0, "magnetic_order": "none"}, "notes_on_the_results": {"notes": ["The rest of the states lies in shells that aren't named, such as most elements' outer s, or in no orbital, as between the atoms. At the conduction-band bottom it is so large that the named shells are a poor description. Most metals' empty p shells aren't projected on, so their neighbours' counts and shares take in part of that weight."]}, "run_times": {"this_property": ["Our DFT code, r²SCAN single point with density of states (46 atoms, 54 k-points, 432-point k-mesh for the density of states): 38 s on 16 vCPUs (AMD EPYC)."]}}